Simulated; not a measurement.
{"formula": "SrPdO(PO4)", "space_group": "C2/c", "property": "band gap", "method": {"name": "HSE06, without phonons or spin–orbit coupling", "program": "dft", "known_error": "In our tests HSE06 closed several narrow gaps, of up to 0.3 eV, and an optical one of 0.75 eV. A zero can also be false where the real crystal has a lower symmetry."}, "notes": ["The calculation keeps the crystal's symmetry, so it could miss a gap that needs orbitals or charges to order, or atoms to pair."], "values": {"band_gap_eV": 0.0}, "structure": {"cell": {"a": 6.45, "b": 10.47, "c": 6.745, "beta": 114.03}, "sites": [["Sr", "4e", 0, 0.3327, 0.25], ["Pd", "4a", 0, 0, 0], ["P", "4e", 0, 0.6495, 0.25], ["O", "4e", 0, 0.0797, 0.25], ["O", "8f", 0.1188, 0.2702, 0.64], ["O", "8f", 0.1703, 0.4413, 0.9274]], "relaxed_in": "r²SCAN", "starting_structure": "a calculated one from the Alexandria database"}, "ground_state": {"method": "r²SCAN", "program": "dft", "energy_above_hull_meV_per_atom": 96, "band_gap_eV": 0.0, "magnetic_order": "none"}, "run_times": {"this_property": ["HSE06 single point with band energies (16 atoms, 84 k-points, bands at 8 k-points): 26 s on 16 vCPUs (AMD EPYC).", "HSE06 single point (16 atoms, 84 k-points): 25 s on 16 vCPUs (AMD EPYC).", "Together these used 14 vCPU-minutes."]}}